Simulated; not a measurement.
{"formula": "ScAm3O6", "space_group": "R-3", "property": "band gap", "method": {"name": "HSE06, without phonons or spin–orbit coupling", "program": "our DFT code", "known_error": "We have no test on such magnets, and in our tests on four magnetic dioxides of actinides HSE06 missed the measured gap by 0.3 eV on average."}, "notes": ["The least direct gap is taken within one spin.", "With americium this gap may depend on the code: in our one test, of its diiodide, VASP's was 0.4 eV narrower than our DFT code's.", "HSE06 with spin–orbit coupling isn't set up here for magnets.", "Spin–orbit coupling, which is left out, splits a partly filled f shell, and may change this gap markedly.", "Coordinates of k are in the reciprocal axes of the conventional cell.", "The remaining notes are on the crystal's structure and ground state.", "Nearly all the compounds of Am from which the hull is built are copies of like elements' compounds, so a missing competing phase is likelier than usual.", "A partly filled 5f shell has several states in r²SCAN, and a calculation can end in one that is up to 0.1 eV per atom above the lowest, with another gap and another ranking of the magnetic orders. In our tests against measurement, r²SCAN bound trivalent americium too weakly, by about 0.8 eV for each Am atom, and tetravalent by 0.4. So it can make americium divalent where it really isn't.", "The ground state's moments on americium are the spins alone, without the orbital moments that spin–orbit coupling brings. In trivalent americium, the usual kind, the orbital moment cancels the spin, so americium may really have no moment.", "r²SCAN puts the filled 5f levels of americium too high and the empty ones too low, so the real gap may be much wider than r²SCAN's, as it was by 1.5 to 2 eV in our tests of three dioxides.", "r²SCAN can choose the wrong magnetic order, or give one to a crystal that really has none."], "structure": {"cell": {"a": 9.789, "c": 11.099}, "sites": [["Sc", "3a", 0, 0, 0], ["Sc", "3b", 0, 0, 0.5], ["Am", "18f", 0.0437, 0.2663, 0.2021], ["O", "18f", 0.0315, 0.1856, 0.8841], ["O", "18f", 0.0364, 0.2073, 0.4054]], "relaxed_in": "r²SCAN", "starting_structure": "a guess, made by putting other elements into another crystal's structure, with its cell estimated from like compounds, by learned potentials and a fit to DFT's volumes"}, "values": {"band_gap_eV": 2.6, "gap_type": "indirect", "valence_top_at": "zone-boundary point k = (0.5, 0.5, 0)", "conduction_bottom_at": "zone-boundary point k = (0.5, 0, 0.5)", "least_direct_gap_eV": 2.63, "least_direct_gap_at": "zone-boundary point k = (0.5, 0.5, 0)", "band_gap_with_spin_orbit_eV": null}, "ground_state": {"method": "r²SCAN", "program": "our DFT code", "energy_above_hull_meV_per_atom": 36, "band_gap_eV": 0.23, "band_gap_with_spin_orbit_eV": 0.0, "magnetic_order": "ferromagnetic"}, "notes_on_the_results": {"notes": ["Both edges belong to the majority spin."]}, "run_times": {"this_property": ["Our DFT code, HSE06 single point with band energies, 2 runs (20 atoms, 3×3×3 k-mesh, bands at 5 k-points, spin-polarised): 6.7 to 8.0 min each on 16 vCPUs (Intel Xeon).", "Our DFT code, PBEsol+U single point, 2 runs (20 atoms, 3×3×3 k-mesh, spin-polarised): 39 to 46 s each on 4 vCPUs (Intel Xeon).", "Our DFT code, PBEsol+U search for the lowest filling of the orbitals (20 atoms, 3×3×3 k-mesh, spin-polarised, light settings): 9.2 min on 4 vCPUs (Intel Xeon).", "Together these used 4.6 vCPU-hours."]}}